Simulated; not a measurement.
{"formula": "Ba4YbRu3O12", "space_group": "Cm", "property": "electric field gradients and quadrupole couplings", "method": {"name": "r²SCAN", "program": "dft", "known_error": "In our tests on 74 crystals, none a known magnet or with a U, 83 quadrupole couplings lay typically 10% from the measured ones, but small ones can be far off, and in four salts with nearly degenerate d orbitals Fe's Mössbauer splittings were mostly 1.6 to 3 times too large."}, "notes": ["The gradients are for atoms at rest. Vzz is the tensor's principal value of largest size. A coupling is the size of eQVzz/h, for the isotope's tabulated quadrupole moment Q (Stone, IAEA, INDC(NDS)-0833, 2021). A site's number counts its element's sites in the structure's order.", "Spin–orbit coupling is left out, which can move the gradients at and beside Yb. In our tests it moved some heavy elements' by next to nothing, and Bi's in Bi₂Se₃ by over half.", "The gradients are those of the magnetic state, whose order, uneven filling of the orbitals or slight distortion can give a site a gradient or an asymmetry that the structure's symmetry forbids. Where it makes a site's atoms differ, the largest is given. An NQR line leaves out the hyperfine field of that order, which would split it.", "The remaining notes are on the crystal's structure and ground state.", "The crystal's structure is within 0.1 Å of space group C2/m.", "r²SCAN binds trivalent Yb too weakly, by about 0.6 eV for each Yb atom beyond its usual error, and divalent YbCl₂ by 0.4, in our tests against measurement. It also puts Yb's filled 4f levels too high, which narrows the gap of a compound of divalent Yb or closes it.", "Beside the open 4f shell of trivalent Ce, Eu or Yb, the gap in r²SCAN usually opens at the 4f levels, and was 4 to 8 times too narrow in our tests on five oxides.", "The magnetic orders were compared without spin–orbit coupling, which is strong on Ru, and can change which is lowest.", "r²SCAN can choose the wrong magnetic order, or give one to a crystal that really has none."], "caution": "The crystal's structure or ground state is in some doubt; see the notes after the results.", "structure": {"cell": {"a": 10.154, "b": 5.889, "c": 10.242, "beta": 109.96}, "sites": [["Ba", "2a", 0, 0, 0], ["Ba", "2a", 0.1534, 0, 0.4643], ["Ba", "2a", 0.4137, 0, 0.2434], ["Ba", "2a", 0.567, 0, 0.7117], ["Yb", "2a", 0.2835, 0, 0.8555], ["Ru", "2a", 0.6986, 0, 0.0936], ["Ru", "2a", 0.7832, 0, 0.3539], ["Ru", "2a", 0.8682, 0, 0.6173], ["O", "2a", 0.0603, 0, 0.7343], ["O", "2a", 0.5062, 0, 0.9759], ["O", "2a", 0.6691, 0, 0.4764], ["O", "2a", 0.9002, 0, 0.2337], ["O", "4b", 0.1606, 0.2664, 0.2227], ["O", "4b", 0.2483, 0.262, 0.9901], ["O", "4b", 0.3186, 0.2631, 0.721], ["O", "4b", 0.4033, 0.2661, 0.4875]], "relaxed_in": "r²SCAN", "starting_structure": "a guess, made by putting other elements into another crystal's structure, and relaxing or resizing it with learned potentials"}, "values": {"sites": {"Ba1": {"Vzz_1e21_V_per_m2": 0.7, "asymmetry": 0.62, "isotope": "137Ba", "quadrupole_coupling_size_MHz": 3.97, "highest_NQR_line_MHz": 2.11}, "Ba2": {"Vzz_1e21_V_per_m2": 3.75, "asymmetry": 0.65, "isotope": "137Ba", "quadrupole_coupling_size_MHz": 21.4, "highest_NQR_line_MHz": 11.4}, "Ba3": {"Vzz_1e21_V_per_m2": 3.97, "asymmetry": 0.39, "isotope": "137Ba", "quadrupole_coupling_size_MHz": 22.7, "highest_NQR_line_MHz": 11.6}, "Ba4": {"Vzz_1e21_V_per_m2": 0.79, "asymmetry": 0.74, "isotope": "137Ba", "quadrupole_coupling_size_MHz": 4.53, "highest_NQR_line_MHz": 2.47}, "Yb": {"Vzz_1e21_V_per_m2": null}, "Ru1": {"Vzz_1e21_V_per_m2": -6.8, "asymmetry": 0.12, "isotope": "101Ru", "quadrupole_coupling_size_MHz": 75.6, "highest_NQR_line_MHz": 22.6}, "Ru2": {"Vzz_1e21_V_per_m2": -14.0, "asymmetry": 0.57, "isotope": "101Ru", "quadrupole_coupling_size_MHz": 155, "highest_NQR_line_MHz": 44.1}, "Ru3": {"Vzz_1e21_V_per_m2": -5.0, "asymmetry": 0.12, "isotope": "101Ru", "quadrupole_coupling_size_MHz": 55.6, "highest_NQR_line_MHz": 16.6}, "O1": {"Vzz_1e21_V_per_m2": 5.71, "asymmetry": 0.31, "Vzz_axis": "towards a neighbouring Ru", "isotope": "17O", "quadrupole_coupling_size_MHz": 3.54, "highest_NQR_line_MHz": 1.04}, "O2": {"Vzz_1e21_V_per_m2": 5.93, "asymmetry": 0.35, "Vzz_axis": "towards a neighbouring Ru", "isotope": "17O", "quadrupole_coupling_size_MHz": 3.67, "highest_NQR_line_MHz": 1.08}, "O3": {"Vzz_1e21_V_per_m2": -4.05, "asymmetry": 0.08, "Vzz_axis": "along b", "isotope": "17O", "quadrupole_coupling_size_MHz": 2.51, "highest_NQR_line_MHz": 0.751}, "O4": {"Vzz_1e21_V_per_m2": -4.44, "asymmetry": 0.08, "Vzz_axis": "along b", "isotope": "17O", "quadrupole_coupling_size_MHz": 2.75, "highest_NQR_line_MHz": 0.824}, "O5": {"Vzz_1e21_V_per_m2": -6.14, "asymmetry": 0.07, "Vzz_axis": "at 89° to its shortest bond (to Ru)", "isotope": "17O", "quadrupole_coupling_size_MHz": 3.8, "highest_NQR_line_MHz": 1.14}, "O6": {"Vzz_1e21_V_per_m2": 5.67, "asymmetry": 0.27, "Vzz_axis": "towards a neighbouring Ru", "isotope": "17O", "quadrupole_coupling_size_MHz": 3.51, "highest_NQR_line_MHz": 1.04}, "O7": {"Vzz_1e21_V_per_m2": 5.72, "asymmetry": 0.28, "Vzz_axis": "towards a neighbouring Ru", "isotope": "17O", "quadrupole_coupling_size_MHz": 3.54, "highest_NQR_line_MHz": 1.05}, "O8": {"Vzz_1e21_V_per_m2": -6.15, "asymmetry": 0.06, "Vzz_axis": "at 87° to its shortest bond (to Ru)", "isotope": "17O", "quadrupole_coupling_size_MHz": 3.81, "highest_NQR_line_MHz": 1.14}}}, "ground_state": {"method": "r²SCAN", "program": "dft", "energy_above_hull_meV_per_atom": 0, "magnetic_order": "antiferromagnetic"}, "notes_on_the_results": {"notes": ["In 10²¹ V/m², Vzz comes out as −1.3 (asymmetry 0.05) at Yb. That isn't given as a value, since the f shell may be partly filled, and this calculation can't be relied on for which of its orbitals are filled.", "By Löwdin's projections, O2's p orbital along the axis of Vzz holds 1.54 electrons, and the two across it 1.69 each on average; O5's p orbital along the axis of Vzz holds 1.73 electrons, and the two across it 1.59 each on average; O8's p orbital along the axis of Vzz holds 1.74 electrons, and the two across it 1.59 each on average. These counts move charge from anions to cations, so they compare only between sites with like neighbours, and to about 0.03 electron. In our tests an imbalance of under 0.2 electron followed the gradient poorly.", "The remaining notes are on the crystal's structure and ground state.", "The crystal's relaxation began in space group R-3m with 20 atoms in the primitive cell, and didn't keep that symmetry.", "The ground state's band edges weren't searched for again with spin–orbit coupling, so its gap with that may be too wide."]}, "run_times": {"this_property": ["r²SCAN single point with electric field gradients, with its SCF unconverged, 3 runs (40 atoms, spin-polarised): from 16 min (96 k-points) to 70 min (200 k-points) on 16 vCPUs, summing to 1.8 h.", "r²SCAN single point with electric field gradients, 2 runs (40 atoms, spin-polarised): 18 min (96 k-points) and 20 min (200 k-points) on 32 vCPUs.", "r²SCAN single point, with its SCF unconverged (40 atoms, 196 k-points, spin-polarised): 17 min on 16 vCPUs (AMD EPYC).", "r²SCAN single point (40 atoms, 196 k-points, spin-polarised): 54 min on 32 vCPUs (Intel Xeon).", "Together these used 82 vCPU-hours."]}}